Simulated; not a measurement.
{"formula": "Na3UI2Cl6", "space_group": "C2/m", "property": "magnetic ordering temperature, exchange couplings and magnons", "method": {"name": "r²SCAN+U (U = 1 eV on uranium) fit to collinear orders' energies, with a classical Monte Carlo", "program": "The DFT code and UppASD 6.0.2", "known_error": "Our tests had too few crystals with such spins to give its error."}, "notes": ["These values belong to the calculated collinear order, which may well not be the real one, and another order would have others.", "The couplings are from the energies of collinear orders, with the relaxed crystal held. 10 runs were made, in cells of up to 24 atoms. The k-meshes have 24 to 36 points.", "The Curie–Weiss temperature is much rougher than an ordering temperature, and can have the wrong sign where couplings compete.", "With the same couplings, quantum spins S would have mean-field and Curie–Weiss temperatures (S + 1)/S times as large as these classical ones.", "With a U the couplings and magnons may still be too strong. Classical spins order too low, which can hide that in the temperature.", "The remaining notes are on the crystal's structure and ground state.", "The ground state's moments on uranium are the spins alone, without the orbital moments that spin–orbit coupling brings. The real moments on uranium, and their order, may be quite different, or they may vanish.", "The ground state's two gaps alone don't show whether spin–orbit coupling has inverted the bands.", "In our tests on UO₂, CeO₂ and CeF₃, the gap in r²SCAN+U was about 1 to 3 eV too narrow (against the measured gaps in Chen and Kaltsoyannis, J. Phys. Chem. C 126, 11426, 2022; Lukens et al., Chemical Science, 2023; and Itoh et al., Journal of Luminescence, 2009).", "With spin–orbit coupling a gap in r²SCAN+U is usually too narrow, unless the bands are inverted, so it needn't be nearer the real one than the gap without.", "r²SCAN+U can choose the wrong magnetic order, or give one to a crystal that really has none."], "caution": "Some of these results are doubtful; see the notes after them.", "values": {"curie_temperature_K": null}, "structure": {"cell": {"a": 15.099, "b": 8.409, "c": 6.08, "beta": 88.89}, "sites": [["Na", "2a", 0, 0, 0], ["Na", "4f", 0.25, 0.25, 0.5], ["U", "2d", 0, 0.5, 0.5], ["I", "4i", 0.1806, 0, 0.1942], ["Cl", "4i", 0.3582, 0, 0.7317], ["Cl", "8j", 0.0688, 0.2843, 0.7365]], "relaxed_in": "r²SCAN+U (U = 1 eV on uranium)", "starting_structure": "a calculated one from the Alexandria database"}, "ground_state": {"method": "r²SCAN+U", "program": "dft", "energy_above_hull_meV_per_atom": 85, "magnetic_order": "ferromagnetic", "kind_of_order_is_decided_in_this_method": false}, "notes_on_the_results": {"notes": ["The fit is too poor for any of the figures below to be given as a value. Such a misfit comes from couplings of more than two spins, from orbitals that are filled differently in different orders, or from longer couplings than could be fitted.", "They are fitted to E = −Σ J e·e over pairs of unit vectors, so a positive J favours parallel spins. There are 3 couplings, out to 8.6 Å, which take in those of longer bonds. Of the couplings, 1 is too small to tell from none, and taken as none. The fit misses the energies by 0.02 meV per spin, where those energies span 0.23 meV per spin. The spins are U 1.0 μB, by the orders' net moments. Spin–orbit coupling is left out, and the functional describes the f moments of U badly, so what follows may be far from the truth.", "The chief couplings in meV, each with the first atom's number of such neighbours: U–U +0.03 (2 at 6.08 Å), +0.04 (4 at 8.64 Å).", "All of one atom's couplings add up to: U +0.22 meV.", "In the model this order is stable against every small turn, so no spiral, canting or other order lies lower.", "In a classical Monte Carlo (UppASD) it orders at 0.60 K, against 0.83 K in mean field. The order's stiffness depends on distant couplings, which stand in for all longer ones, so the Monte Carlo's figure is rough. The Curie–Weiss temperature is +0.83 K for these classical spins.", "Magnons, by UppASD's linear spin-wave theory without anisotropy: their band is 0.86 meV wide, and the stiffness D of ħω = Dq² is 3.8 meV Å², the geometric mean of three principal values that run from 2.2 to 8.9. That is an exchange stiffness A of 0.00 pJ/m. But the long waves depend too much on distant couplings for that to be given as a value.", "The remaining notes are on the crystal's structure and ground state.", "The magnetic order is undecided, since the lowest states are too close to rank with confidence."]}, "run_times": {"this_property": ["r²SCAN+U single point, 10 runs (24 atoms, spin-polarised): from 37 s (24 k-points) to 88 s (36 k-points) on 16 vCPUs (Intel Xeon), summing to 9.3 min.", "UppASD, classical Heisenberg Monte Carlo temperature scan with the model's ground state and spin waves (1 spin and 3 couplings per cell, supercells of some thousands of spins): 18 s on 16 vCPUs (AMD EPYC).", "Together these used 2.6 vCPU-hours."]}}